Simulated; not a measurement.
{"formula": "Cu2V3(P5TeO20)(PO4)", "space_group": "P1", "property": "refractive index and optical absorption", "method": {"name": "r²SCAN+U by independent particles, moved to HSE06's gap, without excitons, local fields, phonons or spin–orbit coupling", "program": "dft", "known_error": "Our tests don't cover a spectrum that fails its checks."}, "notes": ["HSE06 can hold up moments and open a false gap in a compound that is really a metal, as many with one d electron or a mixed valence are.", "The remaining notes are on the crystal's structure and ground state.", "r²SCAN binds monovalent Cu in oxides too weakly against divalent Cu and the metal, by about 0.1 eV for each Cu atom in our test against measurement. So it makes Cu₂O unstable against CuO and Cu, though the real one is stable.", "r²SCAN+U can choose the wrong magnetic order, or give one to a crystal that really has none.", "With a U, an order of the d orbitals can distort a crystal far more than it really does."], "caution": "Some of these results are doubtful; see the notes after them.", "values": {"refractive_index_at_589_nm": null, "onset_of_direct_absorption_at_1_per_μm_eV": null}, "structure": {"cell": {"a": 8.363, "b": 8.368, "c": 8.422, "alpha": 117.81, "beta": 118.77, "gamma": 91.29}, "sites": [["Cu", "1a", 0, 0, 0], ["Cu", "1a", 0.4949, 0.4356, 0.9914], ["V", "1a", 0.139, 0.7688, 0.6829], ["V", "1a", 0.3401, 0.5864, 0.2589], ["V", "1a", 0.8407, 0.0876, 0.2868], ["P", "1a", 0.0643, 0.1746, 0.7818], ["P", "1a", 0.2405, 0.3923, 0.5032], ["P", "1a", 0.408, 0.9152, 0.1807], ["P", "1a", 0.5502, 0.9416, 0.7701], ["P", "1a", 0.7379, 0.4824, 0.4593], ["P", "1a", 0.9403, 0.6651, 0.1973], ["O", "1a", 0.0136, 0.644, 0.3895], ["O", "1a", 0.0853, 0.6255, 0.1343], ["O", "1a", 0.088, 0.1938, 0.3412], ["O", "1a", 0.1213, 0.9967, 0.6958], ["O", "1a", 0.1892, 0.5327, 0.6528], ["O", "1a", 0.2197, 0.9088, 0.9981], ["O", "1a", 0.2503, 0.351, 0.9591], ["O", "1a", 0.2929, 0.4503, 0.3866], ["O", "1a", 0.3947, 0.8543, 0.7784], ["O", "1a", 0.4021, 0.7193, 0.1428], ["O", "1a", 0.41, 0.0521, 0.3868], ["O", "1a", 0.4235, 0.3707, 0.6798], ["O", "1a", 0.5209, 0.8126, 0.5523], ["O", "1a", 0.5377, 0.1383, 0.8002], ["O", "1a", 0.5756, 0.5135, 0.2913], ["O", "1a", 0.5836, 0.9988, 0.202], ["O", "1a", 0.6582, 0.4338, 0.5679], ["O", "1a", 0.7404, 0.504, 0.0153], ["O", "1a", 0.7471, 0.9708, 0.9605], ["O", "1a", 0.7969, 0.3287, 0.3336], ["O", "1a", 0.9015, 0.6755, 0.6392], ["O", "1a", 0.9086, 0.8535, 0.2394], ["O", "1a", 0.9339, 0.1985, 0.5971], ["O", "1a", 0.9599, 0.1579, 0.8838], ["Te", "1a", 0.6317, 0.2648, 0.6778]], "relaxed_in": "r²SCAN+U (U = 1 eV on V)", "starting_structure": "a calculated one from the Materials Project"}, "ground_state": {"method": "r²SCAN+U", "program": "dft", "energy_above_hull_meV_per_atom": 41, "magnetic_order": "ferrimagnetic"}, "notes_on_the_results": {"notes": ["The unshifted direct gap is under 0.15 eV. The dipoles grow as one over that gap, and a shift doesn't shrink them, so the absorption near the edge can be far too high. So none of the figures in these notes is given as a value.", "Optical spectrum by independent particles, in the DFT code with r²SCAN+U, without excitons, local fields, phonons or spin–orbit coupling. Every transition is moved up by 1.34 eV, which makes the least direct gap 1.46 eV, as in HSE06. That is also its band gap.", "The transition across r²SCAN+U's least direct gap, at Γ, is forbidden or nearly so: its Kane energy 2|p|²/m is under 0.01 eV. No transition at that point up to 3.0 eV higher has a mean Kane energy of 1 eV. But absorption is strong just above that gap, from transitions at other k-points, so this one doesn't describe the edge, which is given no Kane energy.", "Averaged over polarisations, absorption reaches 1 per μm (10⁴ cm⁻¹) at 1.46 eV, which is at the band gap of 1.46 eV, and 10 per μm at 1.51 eV. At 589 nm (2.10 eV) it is 2.3 per μm.", "The polarisations' onsets lie close together: their spread, from where one reaches 1 per μm to where all do, is 0.03 eV.", "Up to 8 eV, the mean ε₂, smoothed by 0.1 eV, has peaks of 6.3 at 1.6 eV, 0.83 at 2.4 eV, 1.5 at 5.2 eV and 2.8 at 7.3 eV.", "With the ions held, the mean permittivity is 4.48 in the static limit, for a long-wave index of 2.12 and a birefringence of 0.405. At 589 nm the mean refractive index is 1.62 (1.17 at 23° from c, 1.69 at 50° from a and 1.92 at 22° from b), with a birefringence of 0.748. That photon's energy lies above the direct gap, so the index there is the real part of a complex one, and can change fast with the wavelength. The mean index rises by 1.0701 from 656 to 486 nm, for an Abbe number of 0.6, which doesn't count, since the crystal absorbs at or near those wavelengths.", "Sunlight (AM1.5G) offers 30.3 mA/cm² above the band gap of 1.46 eV, of which a film 500 nm thick on a mirror, with no reflection at its front, absorbs 29.0. With only the radiative loss of a perfect absorber with that gap, the film's efficiency would be 31.1%.", "The shift exceeds the gap that it corrects, so the strength of the absorption near the edge is uncertain. In a magnet one shift for all transitions is crude, and those within an ion's own shell, which colour many such crystals, are missing. If p, d or f levels of Te form a band edge, spin–orbit coupling mixes them, which can brighten a weak or forbidden transition, though not one that parity forbids.", "The remaining notes are on the crystal's structure and ground state.", "The crystal's relaxation moved far from the starting structure.", "The crystal's relaxation began in space group R3 with 36 atoms in the primitive cell, and didn't keep that symmetry.", "The ground state's band edges weren't searched for again with spin–orbit coupling, so its gap with that may be too wide.", "The crystal has moments on Cu, which has no U, and in our tests on such compounds so narrow a gap in r²SCAN+U was typically a seventh of HSE06's."]}, "run_times": {"this_property": ["HSE06 single point with band energies (36 atoms, 3×3×3 k-mesh, bands at 8 k-points, spin-polarised): 3.0 min on 32 vCPUs (AMD EPYC).", "r²SCAN+U single point with independent-particle optics (36 atoms, 6×6×6 k-mesh, 248 bands, k·p interpolation between the k-points, spin-polarised): 11 min on 16 vCPUs (AMD EPYC).", "r²SCAN+U single point with independent-particle optics (36 atoms, 6×6×6 k-mesh, 1 k-point for the optics, 56 empty bands, spin-polarised): 16 min on 16 vCPUs (AMD EPYC).", "Together these used 8.8 vCPU-hours."]}}